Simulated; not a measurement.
{"subject": "InSb with Si on 1.56% of the Sb sites (2.3×10²⁰ cm⁻³)", "series": ["Dopants on 1.56% of the Sb sites of InSb (2.3×10²⁰ cm⁻³)", "Si on Sb in InSb"], "host": {"name": "InSb", "space_group": "F-43m", "conventional_vectors_ang": {"a": [6.521, 0.0, 0.0], "b": [0.0, 6.521, 0.0], "c": [0.0, 0.0, 6.521]}, "about": "Its lattice was relaxed beforehand in our DFT code, with r²SCAN+rVV10.", "conduction_edge_at": "Γ", "valence_edge_at": "Γ"}, "cell": {"about": "One neutral dopant in a periodic cell with the undoped lattice, so the dopants form an ordered array, all of them substitutional, with no pairs, clusters or compensating defects. It doesn't show whether so much can be dissolved, or how much of it would be active in a real sample. In particular, one neutral dopant can't form a negative DX centre by taking another's electron.", "formula": "In64Sb63Si", "nearest_dopants_apart_ang": 18.4, "vectors_ang": [[0.0, 13.041, 13.041], [13.041, 0.0, 13.041], [13.041, 13.041, 0.0]]}, "structure": {"method": "r²SCAN in VASP 6.6.1 (our patched build), on a k-mesh of 3×3×3, through Γ, with our own optimiser. PBEsol first relaxed 6 starts with no symmetry in a cell of 64 atoms: the dopant on its site, with its neighbours moved out or in, with a bond broken in either of two ways, and shaken. r²SCAN then relaxed the lowest few there, each with the symmetry that it nearly had, and the best once more with no symmetry and a bond stretched. The lowest, and up to three others that might be lower at this concentration, were then relaxed in this cell. A form with less symmetry is taken only if it's lower by about 0.03 eV. In r²SCAN, a dopant whose valence differs from the replaced atom's began with a moment, and unless one is given lost it, or was lower without it. A hybrid's own relaxation, which wasn't run, might trap a carrier that this leaves free.", "site": "Sb site, beside 4 In", "point_group": "-43m", "keeps_the_site's_symmetry": true, "dopant's_move_ang": 0.0, "bonds_ang": ["In 2.594", "In 2.594", "In 2.594", "In 2.594"], "the_replaced_atom's_bonds_ang": ["In 2.824", "In 2.824", "In 2.824", "In 2.824"], "atoms_near_the_dopant_ang": ["Si 0.000 0.000 0.000", "In 1.498 1.498 -1.498", "In -1.498 -1.498 -1.498", "In 1.498 -1.498 1.498", "In -1.498 1.498 1.498"]}, "lattice_strain": {"method": "r²SCAN in VASP 6.6.1 (our patched build): the doped cell's stress, less the undoped cell's and corrected for the plane waves' cutoff and the forces left on its atoms, over the host's stiffness. This is the strain that would free the cell, to first order, averaged over the dopant's orientations. It includes the free carriers' own effect. The bands below are at the undoped lattice, and the gap's further change is the undoped host's under this strain, in r²SCAN.", "known_error": "Against measured lattices, for 17 dopants in Si, Ge, diamond, GaAs, GaSb and two oxides, the median error in the strain over the dopants' density was 0.25 Å³, or 9%, with every sign right, which passed our check. In those oxides, Nb's in SrTiO₃ was 1% too large, and Sn's in In₂O₃ 37% too small. It has no layered host.", "mean_linear_strain_percent": -0.14, "linear_strain_over_the_dopants'_density_ang3": -6.19, "gap's_further_change_eV": 0.026}, "bands": {"method": "Each method is a self-consistent run in VASP 6.6.1 (our patched build) on the structure above, with a Gaussian smearing of 0.08 eV and no spin–orbit coupling. Our own script unfolds its orbitals by projecting them on the host's Bloch states. A doped cell's band edge is where most of the weight of the host's edge state has gone, so the dopant's own states may lie in the gap beyond it. Where the dopant splits degenerate states, an edge or valley is the mean of those that fold onto one k-point of the cell. Changes are from the same cell with no dopant, and an edge's own shift is against the mean potential at the cores of the host's atoms beyond the dopant's neighbours. A share on an atom is that of the weight within all the atoms' spheres. Carriers count as free where over half of their orbital (or 35%, if that gives a whole number of them) lies on the host's few states nearest the edge, or nearly all on its nearest dozen, and the edge itself holds some. Two filled orbitals that share one such state evenly count as one. The plane waves reach 330 eV, with the PAW files In_d_GW, Sb_GW and Si_GW. The undoped host's Fermi surface for that many carriers comes from fine k-meshes of its primitive cell, in the same method, at 0 K, and gives the rigid bands' values. The unfolded band's shift and slope at 4 pairs of k-points then give the values with the dopant, and those with the same carriers in a uniform background in its place. Those points lie away from the array's Bragg planes, on HSE06's surface for the nearest of 0.5, 1, 2 or 3 carriers in the cell. An ordered array also slows an orbital just by mixing in the host's states that it folds nearby, as a random alloy wouldn't. So the slope is divided by that which the same mixture of up to 14 of the nearest would have in the rigid bands. The Fermi level and the edges keep the array's repulsion between those states, except among nearly level ones, whose mean is taken. The optical mass is ne²/ε₀ωp², with ωp unscreened, so a measured plasma edge lies lower by about √ε∞. It has no enhancement by phonons. None of these functionals has the carriers' dynamical screening, which narrows a real doped crystal's gap, and only the hybrid has part of their exchange. The absorption edge is the lowest vertical transition that the carriers don't block, whether or not it's allowed, with no excitons or band tails. The band that holds no carriers is taken to shift as its edge does. The array folds host states near the valence edge onto each other, and the dopant's self-consistent potential mixes them. The scattering potential is the root-mean-square matrix element between those that first become nearly level, about 0.18 eV from the edge and 0.42 Å⁻¹ apart, times the cell's volume. Where a second band is nearly level at the same wavevector, the mean includes the element with it too, which may be zero by symmetry. In the Born approximation the rate of scattering between them goes as its square. It isn't a mobility, and says nothing of scattering between other states. It's left out where the dopant mixes them strongly with further levels.", "known_error": "The masses missed our check against measured plasma energies: for 10 pairs of host and dopant, HSE06's median error was 32%, and the meta-GGAs' 19 to 34%. In HSE06, Mo in In₂O₃ got no mass, and counts as a miss. P in Ge was within 1%, Sn in In₂O₃ about 10% too light, C in GaAs 45% too heavy, and Nb in SrTiO₃ 65% too light. Two labs' masses for Al in ZnO themselves differ by a factor of 1.8. The rise of the absorption edge, or of the Fermi level over the valence edge, missed our check: for 10 donors in oxides and GaN, HSE06's was always above the measured one, by a median of 0.24 eV, or 82%, and the meta-GGAs' by 0.23 to 0.29 eV. It had the right order in 39 of the 41 pairs of one lab's samples that differ by over 0.05 eV. The gap's narrowing by carriers missed our check: for Si in β-Ga₂O₃ and Zn in GaAs, HSE06 gave only about 12% of that inferred from measurements, and the meta-GGAs about 5%. In our tests on F in ZnO and Al in Si, a cutoff of 620 eV with finer grids moved the meta-GGAs' change of gap, Fermi level and mass by at most 1%. For Al in 54 atoms of Si, a finer k-mesh moved HSE06's by 3%, 1% and under 1%. The array's shape matters. For 147 dopants in two shapes of cell, scaled to one concentration, r²SCAN's change of gap differed by a median of 0.012 eV (28% of it), and for one in ten by over 0.04 eV, or more than its own size. Between two shapes of cell, for 120 donors and acceptors in r²SCAN, the dopant's effect on the Fermi level differed by a median of 0.006 eV (2% of its depth), and for one in ten by over 0.04 eV (9%). Its effect on the mass differed by under 4% of the mass for nine in ten. ", "r²SCAN, a meta-GGA": {"k_mesh": "3×3×3, through Γ", "spin": "It was run without spin.", "outcome": "Each dopant gives 1 free hole to the host's valence band, or 2.3×10²⁰ cm⁻³.", "gap_change_eV": -0.002, "conduction_edge": {"shift_eV": 0.023, "weight_kept_percent": 100, "on_the_dopant_percent": 0.6}, "valence_edge": {"shift_eV": 0.024, "weight_kept_percent": 99, "on_the_dopant_percent": 0.9}, "free_holes": {"with_the_dopant": {"fermi_level_below_the_valence_edge_eV": 0.126, "fermi_level_below_the_conduction_edge_eV": 0.23, "absorption_edge's_rise_eV": 0.244, "optical_mass_in_electron_masses": 0.357, "unscreened_plasma_energy_eV": 0.933}, "undoped_in_a_uniform_background": {"gap_change_eV": 0.002, "fermi_level_below_the_valence_edge_eV": 0.127, "absorption_edge's_rise_eV": 0.249, "optical_mass_in_electron_masses": 0.355, "unscreened_plasma_energy_eV": 0.936}, "undoped_with_rigid_bands": {"fermi_level_below_the_valence_edge_eV": 0.128, "absorption_edge's_rise_eV": 0.248, "optical_mass_in_electron_masses": 0.354, "unscreened_plasma_energy_eV": 0.937, "states_at_the_fermi_level_per_eV_cm3": 2.7e+21}, "rigid_bands'_change_with_spin_orbit_coupling": {"fermi_level's_depth_eV": 0.124, "optical_mass_percent": 22}}, "band_at_the_fermi_surface": {"slope_over_the_undoped_band's": 0.99, "at_each_pair_of_k_points": [0.99, 0.99, 0.99, 0.99], "with_only_the_seven_nearest_put_down_to_the_array": 0.99, "with_the_array's_own_slowing": 0.99, "weight_kept_percent": 99, "on_the_dopant_percent": 0.9, "mostly_in_its_shell": "p", "on_the_replaced_atom_when_undoped_percent": 1.2}, "scattering_potential_for_holes_eV_ang3": 36.0}, "TASK, a meta-GGA made for band gaps": {"k_mesh": "3×3×3, through Γ", "spin": "It was run without spin.", "outcome": "Each dopant gives 1 free hole to the host's valence band, or 2.3×10²⁰ cm⁻³.", "gap_change_eV": 0.002, "conduction_edge": {"shift_eV": 0.028, "weight_kept_percent": 100, "on_the_dopant_percent": 0.7}, "valence_edge": {"shift_eV": 0.026, "weight_kept_percent": 99, "on_the_dopant_percent": 0.9}, "free_holes": {"with_the_dopant": {"fermi_level_below_the_valence_edge_eV": 0.133, "absorption_edge's_rise_eV": 0.253, "optical_mass_in_electron_masses": 0.346, "unscreened_plasma_energy_eV": 0.948}, "undoped_in_a_uniform_background": {"gap_change_eV": 0.002, "fermi_level_below_the_valence_edge_eV": 0.134, "absorption_edge's_rise_eV": 0.254, "optical_mass_in_electron_masses": 0.344, "unscreened_plasma_energy_eV": 0.951}, "undoped_with_rigid_bands": {"fermi_level_below_the_valence_edge_eV": 0.134, "absorption_edge's_rise_eV": 0.252, "optical_mass_in_electron_masses": 0.343, "unscreened_plasma_energy_eV": 0.952, "states_at_the_fermi_level_per_eV_cm3": 2.6e+21}}, "band_at_the_fermi_surface": {"slope_over_the_undoped_band's": 0.99, "at_each_pair_of_k_points": [0.99, 0.99, 0.99, 0.99], "with_only_the_seven_nearest_put_down_to_the_array": 0.99, "with_the_array's_own_slowing": 0.99, "weight_kept_percent": 99, "on_the_dopant_percent": 0.9, "mostly_in_its_shell": "p", "on_the_replaced_atom_when_undoped_percent": 1.3}, "scattering_potential_for_holes_eV_ang3": 36.0}, "LAK, a meta-GGA made for gaps and bonding": {"k_mesh": "3×3×3, through Γ", "spin": "It was run without spin.", "outcome": "Each dopant gives 1 free hole to the host's valence band, or 2.3×10²⁰ cm⁻³.", "gap_change_eV": -0.003, "conduction_edge": {"shift_eV": 0.022, "weight_kept_percent": 100, "on_the_dopant_percent": 0.6}, "valence_edge": {"shift_eV": 0.025, "weight_kept_percent": 99, "on_the_dopant_percent": 0.9}, "free_holes": {"with_the_dopant": {"fermi_level_below_the_valence_edge_eV": 0.125, "absorption_edge's_rise_eV": 0.235, "optical_mass_in_electron_masses": 0.364, "unscreened_plasma_energy_eV": 0.925}, "undoped_in_a_uniform_background": {"gap_change_eV": -0.001, "fermi_level_below_the_valence_edge_eV": 0.126, "absorption_edge's_rise_eV": 0.238, "optical_mass_in_electron_masses": 0.361, "unscreened_plasma_energy_eV": 0.928}, "undoped_with_rigid_bands": {"fermi_level_below_the_valence_edge_eV": 0.126, "absorption_edge's_rise_eV": 0.239, "optical_mass_in_electron_masses": 0.361, "unscreened_plasma_energy_eV": 0.928, "states_at_the_fermi_level_per_eV_cm3": 2.8e+21}}, "band_at_the_fermi_surface": {"slope_over_the_undoped_band's": 0.99, "at_each_pair_of_k_points": [0.99, 0.99, 0.99, 0.99], "with_only_the_seven_nearest_put_down_to_the_array": 0.99, "with_the_array's_own_slowing": 0.99, "weight_kept_percent": 99, "on_the_dopant_percent": 0.9, "mostly_in_its_shell": "p", "on_the_replaced_atom_when_undoped_percent": 1.2}, "scattering_potential_for_holes_eV_ang3": 33.0}, "no_result": {"HSE06": "It wasn't run in this cell."}}, "run_times": ["PBEsol relaxation of a doped cell in VASP, 6 runs (64 atoms): 252 to 556 s each on 8 vCPUs (AMD EPYC, Intel Xeon).", "r²SCAN relaxation of a doped cell in VASP, 3 runs (64 to 128 atoms): 664 to 4,224 s each on 32 vCPUs (AMD EPYC).", "r²SCAN bands of the doped cell in VASP (128 atoms): 4,371 s on 32 vCPUs (AMD EPYC).", "r²SCAN bands of the undoped cell in VASP (128 atoms): 4,137 s on 32 vCPUs (Intel Xeon).", "r²SCAN bands of the undoped cell with carriers in a uniform background in VASP (128 atoms): 5,134 s on 32 vCPUs (AMD EPYC).", "TASK bands of the doped cell in VASP (128 atoms): 6,732 s on 32 vCPUs (AMD EPYC).", "TASK bands of the undoped cell in VASP (128 atoms): 6,245 s on 32 vCPUs (AMD EPYC).", "TASK bands of the undoped cell with carriers in a uniform background in VASP (128 atoms): 5,034 s on 32 vCPUs (Intel Xeon).", "LAK bands of the doped cell in VASP (128 atoms): 7,982 s on 32 vCPUs (Intel Xeon).", "LAK bands of the undoped cell in VASP (128 atoms): 3,993 s on 32 vCPUs (AMD EPYC).", "LAK bands of the undoped cell with carriers in a uniform background in VASP (128 atoms): 6,050 s on 32 vCPUs (AMD EPYC).", "r²SCAN stress of the doped cell in VASP (128 atoms): 6,860 s on 32 vCPUs (AMD EPYC).", "r²SCAN stress of the undoped cell in VASP (128 atoms): 5,596 s on 32 vCPUs (AMD EPYC)."]}